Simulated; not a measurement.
{"title": "HF turning OH into H₂O, with NH₃ as the proton's relay, on hydroxylated monoclinic ZrO₂(001), with 7.5 bridging OH per nm²", "sort": "an anion's removal by an acid", "process": "chemical etching, by neutral molecules or atoms in a vacuum, with no ions, light or solvent", "equation": "*Zr + *OH + HF(g) + NH₃(g) → *Zr–F + H₂O(g) + NH₃(g)", "notation": "A star marks an atom that is bound to the rest of the solid, a dot a dangling bond, and (g) one molecule or atom in the gas.", "surface": "hydroxylated monoclinic ZrO₂(001), with 7.5 bridging OH per nm².", "molecules": ["HF, hydrogen fluoride", "NH₃, ammonia"], "series": [{"series": "A molecule parts over two of the surface's atoms (the etchant: HF; the surface: hydroxylated monoclinic ZrO₂(001), with 7.5 bridging OH per nm²; the atoms to which its halves are drawn: Zr and OH)", "what_changes": "the proton's relay", "here": "NH₃"}, {"series": "A molecule parts over two of the surface's atoms (the etchant: HF; the proton's relay: NH₃; the atoms to which its halves are drawn: a cation and OH)", "what_changes": "the surface and its site", "here": "hydroxylated monoclinic ZrO₂(001), with 7.5 bridging OH per nm²; Zr and OH"}], "method": {"slab": "The slab was cut from the bulk crystal, with 4 trilayers, of which the lowest is held. Water was split on it, at places that were sought with the learned potential PET-MAD and ranked in r²SCAN+rVV10. Its back has the same ending, which is held too. For this record DFT relaxed all but the 36 held atoms of the slab's 120 (Zr₃₂H₁₆O₇₂), in a periodic cell of 10.26 by 10.46 Å at 90° (1.07 nm²) that is 27.5 Å high. The cell's sides and the held atoms' places were set beforehand, with our DFT code, another plane-wave PAW code.", "dft": "Plane-wave PAW DFT in VASP 6.6.1, with a cutoff of 500 eV, the Γ point alone, Gaussian smearing of 0.01 eV and a dipole correction. Each gas is one molecule in a box, at the same cutoff. The PAW datasets are VASP's F_GW_new, H_GW, N_GW_new, O_GW_new and Zr_sv_GW, whose projectors are applied in real space on slabs. Structures were converged on r²SCAN+rVV10's own forces, to 0.03 eV/Å unless a doubt says otherwise, by our optimiser, in which a learned potential only chooses the next point. Each energy is then a single point from a fresh start, with its total moment held at a whole number. Where a closed shell on a slab had orbitals that polarise easily, or a narrow gap, a start with opposed moments was tried too, and a triplet if that won, if the gap was narrow or, in r²SCAN+rVV10, if one atom had filled and empty levels close together. A molecule with a small gap was tried at other total moments. Other methods began from r²SCAN+rVV10's moments, and on a slab kept an open shell's total. The lowest state is given, and that search can miss a lower one. The values in HSE06-D3(BJ), rev-vdW-DF2 and RPBE are such single points on r²SCAN+rVV10's structures, and not those methods' own minima or saddles. RPBE has no dispersion term, so can put a state that dispersion binds, as it does a large adsorbed molecule, far too high. Short launches in RPBE start each run, seed its spins, and print the charges of r²SCAN+rVV10's orbitals, which they then hold still. Their energies and forces, of which VASP can warn, aren't used. HSE06's exact exchange is on VASP's coarser grid (PRECFOCK = Fast), which by an estimate puts about 1% of such cases off by 0.02 to 0.05 eV, or over 10% of a small value.", "search": "Paths were searched with the potential PET-MAD (PET-MAD-S 1.6, learned from r²SCAN without spin), with D3(BJ) added. From 7 choices of reacting atoms it relaxed 169 poses with the bonds half made, tried to climb from 19 of them to saddles, and drove the bonds from 16 other starts, and found 11 paths, repeats included. The choices were of these sorts: over two bonded atoms; over two atoms that aren't bonded. 4 of the lowest paths were then tried in DFT. The record gives one that runs downhill from the gas if there is one, and otherwise the lowest, preferring those without side reactions. Each saddle has a negative curvature in DFT, and was followed down on both sides. A lower path, or another reaction altogether, may exist. Any barrier between the gas and the path's start wasn't searched for in DFT. Beside those counts, a second search from 31 new starts, with another learned potential, offered DFT two further paths. The lowest product was also sought by a second search, from new starts.", "zero_point_terms": "They are harmonic, from the vibrations of 16 atoms at and around the reacting bonds, with all the others held. DFT's are from central differences of 0.03 Å, which soften the turning of an X–H, so that a free H₂'s or HF's reads up to about 200i cm⁻¹. "}, "known_errors": ["This sort of step hasn't been checked against measurements. Where 17 saddles from the same search were set against experiments, mostly for small molecules on silicon and metals, r²SCAN+rVV10's energy from the gas was off by 0.38 eV on average (70% of their mean size), and too low in 16. These checks, and any counts of repeated searches, are from calculations in our DFT code, another code. The quickest 26 of 28 steps that were searched afresh in both codes had the same sort of outcome, though in one a search found only a part of the path. Their r²SCAN+rVV10 barriers and other energies differed by a mean 0.018 eV (under 2%), and by at most 0.05 eV but for two reaction energies (0.13 and 0.28 eV), whose searches probably found different products. The other 2 weren't compared.", "In a random 44 steps with a whole barrier, a harder search from another seed moved that by a mean 0.04 eV (3%), and lowered no highest saddle by over 0.05 eV, but in two it found only a barrier 0.3 or 0.5 eV (5 or 48%) higher. Of eight with a partial or stray path, it lowered one by 1.05 eV (75% of those barriers' mean). Of 11 with no barrier, it gave a saddle in one. ", "Energies are electronic ones, extrapolated to no smearing, with no zero-point, thermal or entropy terms and no spin–orbit coupling. They hold for this slab and coverage, and the slab's size wasn't varied for this case."], "doubts": ["Some of these results are doubtful; see the notes after them."], "reacting_bonds": {"mechanism_searched": "The molecule's F goes to Zr. Its H goes to OH, which leaves as H₂O. The proton goes by way of NH₃, which takes it and gives up one of its own.", "site_and_mechanism": "over two bonded atoms", "bonds_to_form": ["Zr93–F121", "N123–H122", "O113–H124"], "bonds_to_break": ["F121–H122", "N123–H124"], "bonds_free_to_break_or_stay": ["O113–Zr93", "O113–Zr98"]}, "outcome": "Two saddles were found on the path. The step's largest rise is from the path's start to the products apart. The path's end is barely a minimum, and would hardly last.", "values": [{"quantity": "barrier, for a later part of the step", "definition": "The energy of saddle 2 less that of the path's start. It's the path's largest rise from a minimum to a later saddle. Each method takes its own largest such value, among the sound states that it calculated, so in RPBE it's from the path's start to saddle 1.", "eV": {"r²SCAN+rVV10": 0.41, "HSE06-D3(BJ)": 0.41, "rev-vdW-DF2": 0.39, "RPBE": 0.3}, "agreement": "The slab's 3 methods with dispersion span 0.02 eV, or 5% of r²SCAN+rVV10's value.", "zero_point_term_to_add_eV": {"r²SCAN+rVV10": -0.11}}, {"quantity": "saddle's energy from the gas, for a later part of the step", "definition": "The energy of saddle 2 less that of the reactants apart. It's negative where the saddle lies below the gas's level. Each method takes its own largest such value, among the sound states that it calculated, so in HSE06-D3(BJ) and RPBE it's from the reactants apart to saddle 1.", "eV": {"r²SCAN+rVV10": -1.63, "HSE06-D3(BJ)": -1.38, "rev-vdW-DF2": -1.47, "RPBE": -0.62}, "agreement": "The slab's 3 methods with dispersion agree on the sign, and span 0.25 eV, or 15% of r²SCAN+rVV10's value. RPBE, without dispersion, has the same sign as r²SCAN+rVV10.", "zero_point_term_to_add_eV": {"r²SCAN+rVV10": 0.13}}, {"quantity": "reverse barrier, for a part of the step", "definition": "The energy of saddle 1 less that of intermediate 1. It's the largest such rise on the way back from the path's end. Each method takes its own largest such value, among the sound states that it calculated, so in RPBE it's from the path's end to saddle 1.", "eV": {"r²SCAN+rVV10": 0.01, "HSE06-D3(BJ)": 0.04, "rev-vdW-DF2": 0.01, "RPBE": 0.08}, "agreement": "The slab's 3 methods with dispersion span 0.03 eV.", "zero_point_term_to_add_eV": {"r²SCAN+rVV10": -0.01}}, {"quantity": "largest rise", "definition": "Each method's own largest rise from one state to a later one, between the reactants and the products, among the states that it calculated. In r²SCAN+rVV10 it's from the path's start to the products apart. In r²SCAN+rVV10 its surface after the step lies 0.80 eV above the lowest product found, so a better way to the gas may need up to that much less.", "eV": {"r²SCAN+rVV10": 2.34, "HSE06-D3(BJ)": 2.23, "rev-vdW-DF2": 2.1, "RPBE": 0.82}, "agreement": "The slab's 3 methods with dispersion span 0.24 eV, or 10% of r²SCAN+rVV10's value.", "zero_point_term_to_add_eV": {"r²SCAN+rVV10": -0.26}}, {"quantity": "adsorption energy"}, {"quantity": "reaction energy", "definition": "The energy of the products apart less that of the reactants apart. It's negative where the step releases energy. The surface after was relaxed from this path's end, and may not be in its lowest form.", "eV": {"r²SCAN+rVV10": 0.3, "HSE06-D3(BJ)": 0.44, "rev-vdW-DF2": 0.25, "RPBE": -0.1}, "agreement": "The slab's 3 methods with dispersion agree on the sign, and span 0.19 eV, or 63% of r²SCAN+rVV10's value. RPBE, without dispersion, has the opposite sign to r²SCAN+rVV10.", "zero_point_term_to_add_eV": {"r²SCAN+rVV10": -0.02}}, {"quantity": "reaction energy to the lowest product found", "definition": "The same equation's energy, to the lowest product of a separate search over sites and conformers, which a learned potential proposed and DFT relaxed. No path to that product was calculated. This case's series take this value. Its route or site: over two atoms that aren't bonded. In it Zr94 is bonded to O108, O90, F121, O114, O86, O78 and O82; Zr97 is bonded to O105, O92, O86, F121, O102 and O81; Zr99 is bonded to O107, O89, O88, O116, O114 and O83; F121 is bonded to Zr97 and Zr94. The lowest product also has Zr99–O114 formed, and Zr97–O114 parted, which its energy includes.", "eV": {"r²SCAN+rVV10": -0.49, "HSE06-D3(BJ)": -0.42, "rev-vdW-DF2": -0.46, "RPBE": -0.59}, "agreement": "The slab's 3 methods with dispersion agree on the sign, and span 0.07 eV, or 14% of r²SCAN+rVV10's value. RPBE, without dispersion, has the same sign as r²SCAN+rVV10."}, {"quantity": "reaction energy before anything leaves", "definition": "The energy of the path's end less that of the reactants apart.", "eV": {"r²SCAN+rVV10": -1.64, "HSE06-D3(BJ)": -1.41, "rev-vdW-DF2": -1.47, "RPBE": -0.71}, "agreement": "The slab's 3 methods with dispersion agree on the sign, and span 0.23 eV, or 14% of r²SCAN+rVV10's value. RPBE, without dispersion, has the same sign as r²SCAN+rVV10.", "zero_point_term_to_add_eV": {"r²SCAN+rVV10": 0.17}}, {"quantity": "desorption energy of what leaves", "definition": "The energy of the products apart less that of the path's end. It includes the surface's relaxation afterwards, and no barrier to it was searched for. In r²SCAN+rVV10 its surface after the step lies 0.80 eV above the lowest product found, so a better way to the gas may need up to that much less.", "eV": {"r²SCAN+rVV10": 1.94, "HSE06-D3(BJ)": 1.84, "rev-vdW-DF2": 1.72, "RPBE": 0.6}, "agreement": "The slab's 3 methods with dispersion agree on the sign, and span 0.22 eV, or 11% of r²SCAN+rVV10's value. RPBE, without dispersion, has the same sign as r²SCAN+rVV10.", "zero_point_term_to_add_eV": {"r²SCAN+rVV10": -0.19}}], "notes": ["No rate is given, since the barrier or the vibrations that were calculated don't support one."], "states": {"about": "All of these are r²SCAN+rVV10's, unless a key names another method. An atom's number is its place in the cell, and a bonded neighbour is any atom within about 1.3 times the sum of the covalent radii, which at a saddle can be a mere contact. Energies count from the surface before the step, with any arriving gas far away. An imaginary wavenumber is from DFT's curvature along a direction that the optimiser's model gave, so its size is roughly a lower limit. Stiff vibrations are the harmonic ones above 1300 cm⁻¹, of the atoms around the reacting bonds alone. A slab's gap and edges are those of the whole thin slab at its k-points, surface states and underside included, so they aren't the material's own. Where a molecule has no bound empty level, its LUMO is a state of its box. The dipole is the whole cell's, and is positive where its positive end is on top. Bader's charges are from VASP's smooth valence density, in basins that critic2 found, and in tests lay up to 0.23 e from those of our DFT code (about 6% of Si's, and 10% of H's). ", "in_order": [{"state": "the surface before the step", "is": "a minimum", "lengths_Å": {"O113–Zr93": 2.22, "O113–Zr98": 2.16}, "stiff_vibrations_per_cm": [3536, 3810], "bonded_neighbours_Å": {"Zr93": "O105 2.02, O89 2.06, O104 2.20, O85 2.21, O113 2.22, O80 2.24, O81 2.29", "Zr98": "O108 1.96, O91 2.07, O85 2.09, O113 2.16, O101 2.17, O82 2.22", "O113": "H119 0.96, Zr98 2.16, Zr93 2.22"}, "bader_charges_e": {"Zr93": 2.67, "Zr98": 2.64, "O113": -1.32}, "gap_eV": {"r²SCAN+rVV10": 4.39, "HSE06-D3(BJ)": 5.52}, "band_edges_from_the_vacuum_eV": {"r²SCAN+rVV10": {"highest_filled": -7.1, "lowest_empty": -2.71}, "HSE06-D3(BJ)": {"highest_filled": -7.86, "lowest_empty": -2.35}}, "dipole_e_Å": -0.02}, {"state": "the first arriving gas", "is": "a molecule of HF", "lengths_Å": {"F121–H122": 0.92}, "stiff_vibrations_per_cm": [4055], "bonded_neighbours_Å": {"F121": "H122 0.92", "H122": "F121 0.92"}, "bader_charges_e": {"F121": -0.77, "H122": 0.77}, "homo_lumo_gap_eV": {"r²SCAN+rVV10": 9.72, "HSE06-D3(BJ)": 10.73}}, {"state": "the second arriving gas", "is": "a molecule of NH₃", "lengths_Å": {"N123–H124": 1.01}, "stiff_vibrations_per_cm": [1663, 1665, 3449, 3570, 3574], "bonded_neighbours_Å": {"N123": "H125 1.01, H124 1.01, H126 1.01", "H124": "N123 1.01"}, "bader_charges_e": {"N123": -1.23, "H124": 0.41}, "homo_lumo_gap_eV": {"r²SCAN+rVV10": 6.21, "HSE06-D3(BJ)": 6.75}}, {"state": "the adsorbed complex", "is": "a minimum off the path, the lowest that was found with the gas whole, which may lie at another site", "lengths_Å": {"N123–H122": 1.41, "F121–H122": 1.05, "N123–H124": 1.01, "F121–H117": 1.63, "H125–O108": 1.91}, "bonded_neighbours_Å": {"O108": "Zr98 1.99, Zr94 2.05", "H117": "O114 0.99", "F121": "H122 1.05", "H122": "F121 1.05", "N123": "H126 1.01, H124 1.01, H125 1.03", "H124": "N123 1.01", "H125": "N123 1.03"}, "bader_charges_e": {"O108": -1.26, "H117": 0.7, "F121": -0.81, "H122": 0.69, "N123": -1.32, "H124": 0.46, "H125": 0.52, "sum over the atoms from the gas": 0.0}, "gap_eV": {"r²SCAN+rVV10": 4.36, "HSE06-D3(BJ)": 5.5}, "dipole_e_Å": 0.11}, {"state": "the path's start", "is": "a minimum", "energy_eV": -2.04, "lengths_Å": {"Zr93–F121": 3.53, "N123–H122": 1.08, "O113–H124": 1.72, "F121–H122": 1.5, "N123–H124": 1.06, "O113–Zr93": 2.33, "O113–Zr98": 2.23}, "bonded_neighbours_Å": {"Zr93": "O89 2.03, O105 2.04, O85 2.19, O80 2.21, O104 2.22, O81 2.24, O113 2.33", "Zr98": "O108 1.96, O91 2.05, O85 2.08, O101 2.17, O82 2.20, O113 2.23", "O113": "H119 0.97, Zr98 2.23, Zr93 2.33", "F121": "Zr99 2.14", "H122": "N123 1.08", "N123": "H125 1.02, H126 1.02, H124 1.06, H122 1.08", "H124": "N123 1.06"}, "bader_charges_e": {"Zr93": 2.66, "Zr98": 2.62, "O113": -1.32, "F121": -0.8, "H122": 0.62, "N123": -1.32, "H124": 0.57, "sum over the atoms from the gas": 0.05}, "gap_eV": {"r²SCAN+rVV10": 4.36, "HSE06-D3(BJ)": 5.48}, "dipole_e_Å": 0.65, "other_bonds_since_the_reactants": "Zr99–F121 formed"}, {"state": "saddle 1", "is": "a saddle", "energy_eV": -1.67, "lengths_Å": {"Zr93–F121": 2.41, "N123–H122": 1.08, "O113–H124": 1.56, "F121–H122": 1.47, "N123–H124": 1.08, "O113–Zr93": 2.46, "O113–Zr98": 2.2}, "angles_deg": {"H122–F121–Zr93": 99, "O113–Zr93–F121": 92, "F121–H122–N123": 165, "H124–N123–H122": 104, "N123–H124–O113": 164, "Zr93–O113–H124": 95, "Zr98–O113–H124": 140}, "bonded_neighbours_Å": {"Zr93": "O105 2.02, O89 2.03, O104 2.21, O80 2.28, O85 2.28, O81 2.36, O113 2.46, F121 2.41", "Zr98": "O108 1.98, O91 2.06, O85 2.07, O101 2.18, O113 2.20, O82 2.21", "O113": "H119 0.97, Zr98 2.20, Zr93 2.46", "F121": "Zr93 2.41", "H122": "N123 1.08", "N123": "H126 1.01, H125 1.01, H122 1.08, H124 1.08", "H124": "N123 1.08"}, "bader_charges_e": {"Zr93": 2.69, "Zr98": 2.63, "O113": -1.32, "F121": -0.81, "H122": 0.59, "N123": -1.34, "H124": 0.58}, "gap_eV": {"r²SCAN+rVV10": 4.42, "HSE06-D3(BJ)": 5.54}, "dipole_e_Å": 0.69}, {"state": "intermediate 1", "is": "a minimum", "energy_eV": -1.68, "lengths_Å": {"Zr93–F121": 2.24, "N123–H122": 1.07, "O113–H124": 1.54, "F121–H122": 1.5, "N123–H124": 1.09, "O113–Zr93": 2.45, "O113–Zr98": 2.19}, "bonded_neighbours_Å": {"Zr93": "O105 2.03, O89 2.03, O104 2.21, O80 2.30, O85 2.31, O81 2.42, O113 2.45, F121 2.24", "Zr98": "O108 1.99, O85 2.06, O91 2.06, O101 2.19, O113 2.19, O82 2.22", "O113": "H119 0.97, Zr98 2.19, Zr93 2.45", "F121": "Zr93 2.24", "H122": "N123 1.07", "N123": "H126 1.01, H125 1.01, H122 1.07, H124 1.09", "H124": "N123 1.09"}, "bader_charges_e": {"Zr93": 2.7, "Zr98": 2.64, "O113": -1.34, "F121": -0.8, "H122": 0.6, "N123": -1.32, "H124": 0.58}, "gap_eV": {"r²SCAN+rVV10": 4.42, "HSE06-D3(BJ)": 5.54}, "dipole_e_Å": 0.68}, {"state": "saddle 2", "is": "a saddle", "energy_eV": -1.63, "lengths_Å": {"Zr93–F121": 2.14, "N123–H122": 1.03, "O113–H124": 1.15, "F121–H122": 1.81, "N123–H124": 1.36, "O113–Zr93": 2.64, "O113–Zr98": 2.24}, "angles_deg": {"H122–F121–Zr93": 108, "O113–Zr93–F121": 87, "F121–H122–N123": 152, "H124–N123–H122": 100, "N123–H124–O113": 170, "Zr93–O113–H124": 99, "Zr98–O113–H124": 132}, "bonded_neighbours_Å": {"Zr93": "O89 2.01, O105 2.03, O104 2.19, O80 2.29, O85 2.32, O81 2.43, O113 2.64, F121 2.14", "Zr98": "O108 1.99, O91 2.04, O85 2.05, O101 2.18, O82 2.21, O113 2.24", "O113": "H119 0.97, H124 1.15, Zr98 2.24, Zr93 2.64", "F121": "Zr93 2.14", "H122": "N123 1.03", "N123": "H126 1.01, H125 1.01, H122 1.03", "H124": "O113 1.15"}, "bader_charges_e": {"Zr93": 2.7, "Zr98": 2.64, "O113": -1.36, "F121": -0.8, "H122": 0.53, "N123": -1.3, "H124": 0.62}, "gap_eV": {"r²SCAN+rVV10": 4.43, "HSE06-D3(BJ)": 5.55}, "dipole_e_Å": 0.48}, {"state": "the path's end", "is": "a minimum", "energy_eV": -1.64, "lengths_Å": {"Zr93–F121": 2.15, "N123–H122": 1.03, "O113–H124": 1.07, "F121–H122": 1.9, "N123–H124": 1.49, "O113–Zr93": 2.8, "O113–Zr98": 2.24}, "bonded_neighbours_Å": {"Zr93": "O89 2.01, O105 2.03, O104 2.19, O80 2.27, O85 2.32, O81 2.41, F121 2.15", "Zr98": "O108 1.99, O91 2.04, O85 2.05, O101 2.18, O82 2.22, O113 2.24", "O113": "H119 0.98, H124 1.07, Zr98 2.24", "F121": "Zr93 2.15", "H122": "N123 1.03", "N123": "H126 1.01, H125 1.01, H122 1.03", "H124": "O113 1.07"}, "bader_charges_e": {"Zr93": 2.69, "Zr98": 2.64, "O113": -1.37, "F121": -0.8, "H122": 0.5, "H124": 0.65}, "gap_eV": {"r²SCAN+rVV10": 4.43, "HSE06-D3(BJ)": 5.55}, "dipole_e_Å": 0.41}, {"state": "the surface after the step", "is": "a minimum", "lengths_Å": {"Zr93–F121": 2.36}, "stiff_vibrations_per_cm": [3656], "bonded_neighbours_Å": {"Zr93": "O105 1.98, O89 1.99, O104 2.16, O80 2.27, O85 2.29, O81 2.35, F121 2.36", "Zr98": "O108 1.94, O91 2.00, O85 2.05, O101 2.14, O82 2.19", "F121": "Zr99 2.18, Zr93 2.36"}, "bader_charges_e": {"Zr93": 2.67, "Zr98": 2.59, "F121": -0.79}, "gap_eV": {"r²SCAN+rVV10": 4.46, "HSE06-D3(BJ)": 5.58}, "band_edges_from_the_vacuum_eV": {"r²SCAN+rVV10": {"highest_filled": -7.23, "lowest_empty": -2.77}, "HSE06-D3(BJ)": {"highest_filled": -7.99, "lowest_empty": -2.41}}, "dipole_e_Å": -0.09, "other_bonds_since_the_reactants": "Zr99–F121 formed"}, {"state": "the first leaving gas", "is": "a molecule of H₂O", "lengths_Å": {"O113–H124": 0.96}, "stiff_vibrations_per_cm": [1637, 3781, 3886], "bonded_neighbours_Å": {"O113": "H119 0.96, H124 0.96", "H124": "O113 0.96"}, "bader_charges_e": {"O113": -1.23, "H124": 0.6}, "homo_lumo_gap_eV": {"r²SCAN+rVV10": 7.2, "HSE06-D3(BJ)": 7.96}}, {"state": "the second leaving gas", "is": "a molecule of NH₃", "lengths_Å": {"N123–H122": 1.01}, "stiff_vibrations_per_cm": [1662, 1665, 3449, 3569, 3574], "bonded_neighbours_Å": {"H122": "N123 1.01", "N123": "H125 1.01, H126 1.01, H122 1.01"}, "bader_charges_e": {"H122": 0.4, "N123": -1.23}, "homo_lumo_gap_eV": {"r²SCAN+rVV10": 6.21, "HSE06-D3(BJ)": 6.75}}]}, "structures": {"about": "Positions in Å of the reacting groups and the atoms that hold them, with the vacuum along +z. The minima and saddles are r²SCAN+rVV10's. The slab is periodic in its plane, so two bonded atoms may be printed a cell apart.", "the path's start": "O80 0.87 8.80 13.67; O81 2.74 6.52 14.21; O82 2.80 11.75 14.21; O85 3.21 9.21 14.52; O89 -0.04 7.00 15.25; O91 5.08 12.24 15.35; Zr93 1.71 7.99 15.55; Zr98 3.83 10.69 15.84; Zr99 -1.31 5.54 16.05; O101 5.64 9.67 16.45; O104 0.55 9.64 16.47; O105 2.47 6.56 16.79; O108 2.45 11.71 16.78; O113 3.01 9.08 17.15; H119 3.72 8.43 17.26; F121 -0.45 6.37 17.82; H122 0.58 7.28 18.43; N123 1.27 7.90 18.96; H124 1.90 8.44 18.30; H125 0.77 8.54 19.57; H126 1.86 7.29 19.52", "saddle 2": "O80 0.86 8.79 13.74; O81 2.78 6.50 14.25; O82 2.79 11.74 14.24; O85 3.19 9.16 14.67; O89 0.03 6.79 15.07; O91 5.09 12.22 15.34; Zr93 1.54 7.94 15.75; Zr98 3.85 10.68 15.87; Zr99 -1.29 5.44 15.88; O101 5.70 9.65 16.43; O104 0.62 9.85 16.35; O105 2.75 6.72 16.83; O108 2.46 11.76 16.80; O113 3.12 9.25 17.42; H119 3.53 8.37 17.51; F121 0.30 7.51 17.45; H122 0.75 8.65 18.78; N123 1.37 9.36 19.20; H124 2.38 9.37 18.29; H125 0.88 10.25 19.22; H126 1.60 9.09 20.15", "the path's end": "O80 0.85 8.80 13.74; O81 2.77 6.50 14.25; O82 2.80 11.74 14.24; O85 3.18 9.16 14.69; O89 0.04 6.75 15.01; O91 5.09 12.22 15.35; Zr93 1.51 7.92 15.73; Zr98 3.86 10.69 15.88; Zr99 -1.29 5.45 15.90; O101 5.71 9.66 16.41; O104 0.62 9.81 16.37; O105 2.77 6.78 16.83; O108 2.47 11.76 16.80; O113 3.19 9.28 17.50; H119 3.50 8.35 17.49; F121 0.24 7.41 17.39; H122 0.76 8.54 18.81; N123 1.34 9.27 19.26; H124 2.47 9.36 18.28; H125 0.80 10.12 19.29; H126 1.55 8.99 20.21"}, "notes_on_the_results": {"doubts": ["At the path's start F121–H122 parted already. No saddle was located for that, and one may lie higher.", "Another proposed path, which might be lower, came to nothing in DFT. It reacted in another way first."]}, "run_times": ["search for the step's paths with the learned potential PET-MAD and D3(BJ) (126 atoms): 7,339 s on 16 vCPUs (Intel Xeon).", "starts for a second search with the learned potential PET-MAD and D3(BJ) (126 atoms): 436 s on 8 vCPUs (AMD EPYC).", "searches for saddles and their ends with a learned potential, and not DFT (126 atoms): 174 s on one shared H100.", "single points on a second search's paths with the learned potential PET-MAD and D3(BJ) (126 atoms): 323 s on 4 vCPUs (AMD EPYC).", "r²SCAN+rVV10 relaxation in VASP, with the learned potential PET-MAD choosing the steps, 11 runs (119 to 126 atoms): 342 to 1,263 s each on 32 vCPUs (AMD EPYC, Intel Xeon).", "r²SCAN+rVV10 single point in VASP, after a rough start in RPBE, 16 runs (119 to 126 atoms): 214 to 606 s each on 32 vCPUs (AMD EPYC, Intel Xeon).", "r²SCAN+rVV10 relaxation of a molecule in VASP, with the learned potential PET-MAD choosing the steps, 5 runs (2 to 4 atoms): 75 to 112 s each on 8 vCPUs (AMD EPYC, Intel Xeon).", "r²SCAN+rVV10 single point of a molecule in VASP, after a rough start in RPBE, 5 runs (2 to 4 atoms): 94 to 106 s each on 8 vCPUs (AMD EPYC).", "r²SCAN+rVV10 search for saddles and their ends in VASP, with the learned potential PET-MAD choosing the steps (126 atoms): 39,289 s on 32 vCPUs (AMD EPYC).", "search for the lowest product with the learned potential PET-MAD and D3(BJ), 2 runs (122 to 126 atoms): 317 to 371 s each on 16 vCPUs (AMD EPYC).", "first guesses at the step's saddles with the learned potential PET-MAD and D3(BJ) (122 atoms): 234 s on 16 vCPUs (Intel Xeon).", "relaxations with a learned potential, and not DFT (119 atoms): 31 s on one shared H100.", "checks of the proposed structures with the learned potential PET-MAD and D3(BJ) (122 atoms): 28 s on 8 vCPUs (Intel Xeon).", "relaxations with the learned potential PET-MAD and D3(BJ) (119 atoms): 31 s on 8 vCPUs (Intel Xeon).", "rev-vdW-DF2 single point in VASP, after a rough start in RPBE, 9 runs (119 to 126 atoms): 176 to 444 s each on 16 vCPUs (AMD EPYC, Intel Xeon).", "RPBE single point in VASP, after a rough start in RPBE, 9 runs (119 to 126 atoms): 208 to 390 s each on 16 vCPUs (AMD EPYC, Intel Xeon).", "HSE06-D3(BJ) single point in VASP, after a rough start in RPBE, 9 runs (119 to 126 atoms): 634 to 1,503 s each on 32 vCPUs (AMD EPYC, Intel Xeon).", "rev-vdW-DF2 single point of a molecule in VASP, after a rough start in RPBE, 4 runs (2 to 4 atoms): 33 to 45 s each on 8 vCPUs (AMD EPYC, Intel Xeon).", "RPBE single point of a molecule in VASP, after a rough start in RPBE, 4 runs (2 to 4 atoms): 19 to 21 s each on 8 vCPUs (AMD EPYC, Intel Xeon).", "HSE06-D3(BJ) single point of a molecule in VASP, after a rough start in RPBE, 4 runs (2 to 4 atoms): 27 to 30 s each on 8 vCPUs (AMD EPYC, Intel Xeon).", "r²SCAN+rVV10 force constants by finite differences in VASP, 8 runs (119 to 126 atoms): 5,126 to 16,978 s each on 32 vCPUs (AMD EPYC, Intel Xeon).", "r²SCAN+rVV10 force constants by finite differences in VASP, 4 runs (2 to 4 atoms): 263 to 567 s each on 8 vCPUs (AMD EPYC, Intel Xeon)."]}